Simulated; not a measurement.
{"formula": "MnGa", "space_group": "P4/mmm", "property": "magnetocrystalline anisotropy and orbital moments", "method": {"name": "r²SCAN with spin–orbit coupling, in the projected form, by second variation, summed by tetrahedra", "program": "dft", "known_error": "On 20 ferromagnetic metals in our tests, given their measured structures and orders, it had the measured easy direction for 16 and the anisotropy constant within a factor of two for 10, but another order can reverse its sign. r²SCAN has no unique form for spins that can tilt. On 60 random magnets with small cells, in the DFT code but with smearing, older PAW data and coarser k-meshes, the spin–orbit part in its multicollinear form, which we trust less, differed from the projected form's by a median of 21%, and had the other sign for 6. In the projected form, second variation came within 10% of self-consistent runs for 56 of the 58 of those that had both."}, "notes": ["The anisotropy is for 0 K, and includes the dipolar energy. We haven't tested the orbital moments against measurements.", "The remaining notes are on the crystal's structure and ground state.", "r²SCAN can give a metal moments that are too large, or that the real one lacks, and can choose the wrong order.", "r²SCAN's large moments on Mn made several metals' volumes over 5% too large in our tests."], "caution": "The crystal's structure or ground state is in some doubt; see the notes after the results.", "values": {"anisotropy_constant_MJ_per_m3": -0.58, "anisotropy_energy_meV_per_magnetic_atom": -0.1, "easy_plane_at_right_angles_to": "c", "direction_is_clear_of_the_k_point_error": true, "orbital_moments_μB": {"spins along c": {"Mn": 0.014}, "spins along a": {"Mn": 0.01}}}, "measured": ["Measured on MnGa (L1_0, P4/mmm): magnetic anisotropy constant 2.17 MJ/m³ (perpendicular anisotropy, highest reported value)."], "structure": {"cell": {"a": 2.78, "c": 3.654}, "sites": [["Mn", "1a", 0, 0, 0], ["Ga", "1d", 0.5, 0.5, 0.5]], "relaxed_in": "r²SCAN", "starting_structure": "a calculated one from the Materials Project"}, "ground_state": {"method": "r²SCAN", "program": "dft", "energy_above_hull_meV_per_atom": 0, "magnetic_order": "antiferromagnetic"}, "notes_on_the_results": {"notes": ["In the calculated order, spins are parallel out to 2.78 Å, and opposed in all of the Mn–Mn pairs at 3.65 Å and in none at 3.93 Å. The real crystal's pattern can be another.", "Spin–orbit coupling is added to the collinear state by second variation. In r²SCAN the spin moments within atomic spheres are Mn ±3.43 μB.", "The spins lie in the plane at right angles to c. Along c they cost 0.102 meV per magnetic atom more, so K = −0.58 MJ/m³, to within about 0.01 from the k-points and how they are summed.", "In meV per magnetic atom, the energy along a less that along c is made of +0.096 from spin–orbit coupling in second variation with smearing, −0.002 from removing the smearing and −0.196 from the dipolar fields between the atoms (without a sample's shape). Half the change in each element's spin–orbit energy is Mn +0.104, Ga −0.008. That splits what two elements cause together equally between them, and would add up to the first part if second order were exact.", "Orbital moments are means over a site's atoms, projected on orthogonalised (Löwdin) atomic orbitals, in second variation, and positive where parallel to the atom's spin.", "The dipolar part is summed over the spin density of the run without spin–orbit coupling. It leaves out each atom's field on itself, taking an atom to be all the points that lie nearest to it. With touching spheres as the atoms, it would be −0.194 meV per magnetic atom, in place of −0.196.", "In its projected form, r²SCAN sees the spin density only along the direction that is being tested, so a tilt of the spins away from that direction has no exchange field.", "The finest k-mesh has 6,760 points. The directions' energies are summed on it by tetrahedra, which have no smearing but converge more slowly with the k-mesh. The density, the spin and orbital moments and the elements' shares have a Gaussian smearing of 0.1 eV. The PAW data and the cutoff, of 528 eV, are the defaults of the DFT code.", "The remaining notes are on the crystal's structure and ground state.", "Against the structure on which the magnetic orders were first compared, the lowest one's relaxation strains the crystal by up to 3.6%."]}, "run_times": {"this_property": ["r²SCAN single point (4 atoms, 845 k-points, spin-polarised): 7 s on 4 vCPUs (Intel Xeon).", "NumPy and SciPy, dipolar sum over the spin density: 1 s on 4 vCPUs (Intel Xeon).", "r²SCAN single point with force-theorem magnetic anisotropy, continued from the converged state (4 atoms, 845 k-points, 6,760-point k-mesh for the non-self-consistent bands, spin-polarised): 80 s on 4 vCPUs (Intel Xeon).", "Together these used 5.9 vCPU-minutes."]}}